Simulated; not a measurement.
{"formula": "Cu2GaAlTe4", "space_group": "I-4", "property": "point defect", "of": {"defect": "Te vacancy"}, "method": {"name": "r²SCAN+rVV10 supercell at one k-point, searched from several starting structures in PBEsol, corrected for its size, and set against HSE06's band edges", "program": "VASP 6.6.1, with our DFT code for the band edges and the permittivity, and pydefect 0.10.1 for the correction", "known_error": "Seven anion vacancies' levels were 0.6 eV from measured ones on average; formation energies were 0.5 eV off for Schottky and Frenkel pairs, nearly all in halides, and a like calculation of neutral oxygen vacancies was 0.8 eV off."}, "notes": ["Charges from +2 to −4 were calculated, in a supercell of 48 atoms whose images lie 11.2 Å apart. There, at one mean-value k-point, away from Γ, VASP relaxed 21 defect structures with PBEsol, and then, with r²SCAN+rVV10, the best at each charge that the defect held. A relaxation stops, often at its first step in the second functional, once it is predicted to gain under 4 meV more in the first or 8 meV in the second, and that gain is counted. One that runs out of steps may have up to 50 meV left. The size correction (after Kumagai and Oba) uses a static permittivity of 11.4 to 12.0 by axis.", "The remaining notes are on the crystal's structure and ground state.", "r²SCAN+rVV10 puts Cu's and Ag's filled d levels too high, so such a compound's gap is typically 0.6 to 1.1 eV too narrow, and can close.", "With spin–orbit coupling a gap in r²SCAN+rVV10 is usually too narrow, so it needn't be nearer the real one than the gap without."], "structure": {"cell": {"a": 6.009, "c": 11.95}, "sites": [["Cu", "2a", 0, 0, 0], ["Cu", "2c", 0, 0.5, 0.25], ["Ga", "2b", 0, 0, 0.5], ["Al", "2d", 0, 0.5, 0.75], ["Te", "8g", 0.2395, 0.2497, 0.1253]], "relaxed_in": "r²SCAN+rVV10", "starting_structure": "a calculated one from the Open Quantum Materials Database"}, "values": {"host_band_gap_eV": 1.59, "stable_charges": [0, -2], "further_charges_may_be_stable": true, "transition_levels": [{"charges": "0/-2", "above_valence_band_eV": 0.94, "below_conduction_band_eV": 0.65}], "formation_energy_with_fermi_level_at_valence_band_top_eV": {"+2": 2.5, "+1": 3.12, "0": 2.41, "-1": 3.37, "-2": 4.29, "-3": 6.21, "-4": 8.11}, "formation_energy_with_fermi_level_in_mid_gap_eV": 2.41, "growth_for_these_energies": {"favours_the_defect": "most", "chemical_potentials_from_elements_at_0_K_eV": {"Te": -0.43}, "in_equilibrium_with": ["solid CuAlTe₂ from the Materials Project", "solid GaTe from the Materials Project", "solid Cu₆GaAl (structure by analogy)"]}, "opposite_growth": {"chemical_potentials_from_elements_at_0_K_eV": {"Te": 0.0}, "in_equilibrium_with": ["elemental Te"], "adds_to_formation_energy_eV": 0.43}}, "ground_state": {"method": "r²SCAN+rVV10", "program": "our DFT code", "energy_above_hull_meV_per_atom": 1, "magnetic_order": "none"}, "notes_on_the_results": {"notes": ["Aligned by the mean electrostatic potential, HSE06's valence-band top lies 0.43 eV below r²SCAN+rVV10's, and its conduction-band bottom 0.18 eV above r²SCAN+rVV10's, whose gap is 0.98 eV with the supercell's settings. These values leave out spin–orbit coupling, which narrows the ground state's gap by 0.16 eV. Unless it is said below, a deep level stays put while those edges move, so its depth changes by that edge's shift.", "The level (0/−2) takes more than one electron at once, but there the charge −1 lies 0.02 eV higher, so near that a negative U isn't shown. No positive state was found to be stable in the gap (though the crossing (+2/0) lies only 0.05 eV inside the valence band).", "At a charge of 0, its 2 nearest Cu (at first 2.56 Å away) move about 0.55 Å outwards, its nearest Al (at first 2.63 Å away) moves about 0.45 Å inwards, and its nearest Ga (at first 2.64 Å away) moves about 0.65 Å inwards. At a charge of −2, one Cu atom nearby moves 2.1 Å, into the empty site, and then has 1 Ga at 2.33 Å, 1 Cu at 2.38 Å and 1 Al at 2.40 Å, while one other Cu atom moves 1.2 Å.", "At a charge of +2 it or the atoms near it can rearrange, but the best such structure that was found misses being stable by 0.10 eV where it comes nearest: its 2 nearest Cu (at first 2.56 Å away) move about 0.55 Å outwards, its nearest Al (at first 2.63 Å away) moves about 0.7 Å outwards, and its nearest Ga (at first 2.64 Å away) moves about 0.6 Å outwards.", "The following capture's numbers are only for information, and aren't settled, since its level may in truth be shallow. At a charge of −2 the defect can capture a hole from the valence-band top, which frees 0.92 eV. The atoms then move, by 7.2 amu^½ Å in mass-weighted distance, and give 0.11 eV to phonons, so the emission peaks at 0.81 eV. Of that relaxation, 0.03 eV is the correction for the cell's size, mostly for the ions' polarisation beyond it. The motion and its forces are only those within the cell. By the forces that set off that motion, the phonons' mean energy is 21 meV, and so the Huang–Rhys factor is 5.4. That makes the band 0.11 eV wide at half its height in the cold, and 0.18 eV at 300 K. The two states' parabolas cross 1.5 eV up, which is the classical barrier to capture without light. Any error in HSE06's gap passes into these energies. This capture is at the level (−1/−2), 0.92 eV above the valence-band top and 0.66 eV below the conduction-band bottom. That isn't among the levels above, since the state at a charge of −1 misses being stable by 0.02 eV where it comes nearest. In that state, with one unpaired electron and 45% of the atoms' spin on one Ga, two Cu and one Te, one Cu atom nearby moves 1.6 Å towards the site, and then has 1 Ga at 2.46 Å, 1 Cu at 2.47 Å and 1 Al at 2.55 Å, while one other Cu atom moves 0.9 Å towards the site.", "The size correction reaches 3.1 eV, so the energy at a charge of −3 and −4 is less sure. At a charge of −2 it has in effect become Cu on Te's site beside a vacancy of Cu. No barrier to that change was calculated, so a plain vacancy may persist, with other levels. Only the nearest neighbours are listed, so longer bonds may be left out."]}, "run_times": {"this_property": ["Our DFT code, r²SCAN single point, 2 runs (8 atoms): 13 s (4×4×4 k-mesh) and 22 s (200 k-points) on 4 vCPUs.", "Our DFT code, r²SCAN single point with band energies, 3 runs (8 atoms): from 12 s (5×5×5 k-mesh, bands at 4 k-points) to 27 s (4×4×4 k-mesh, bands at 62 k-points) on 4 vCPUs (AMD EPYC), summing to 55 s.", "Our DFT code, HSE06 single point with band energies (8 atoms, 75 k-points, bands at 4 k-points): 96 s on 16 vCPUs (AMD EPYC).", "Our DFT code, r²SCAN DFPT Γ-point phonons, permittivity and Born charges with their ground state (8 atoms, 5×5×5 k-mesh, 8×8×8 k-mesh for the density and further k-points of its own for the field's response): 89 s on 16 vCPUs (AMD EPYC).", "pydefect, finite-size charge corrections, 25 runs: 2 to 3 s each on 4 vCPUs, summing to 52 s.", "Its runs, timed or not, include those on the perfect crystal, and any on an element, but not those behind its hull of competing phases."]}}